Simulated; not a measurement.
{"formula": "Rb2LaPaTe4", "space_group": "P2/m", "property": "orbital make-up of the electronic states", "method": {"name": "r²SCAN+rVV10, with Löwdin's projections of the states", "program": "our DFT code", "known_error": "In our tests on 61 crystals, our DFT code and VASP agreed within 0.05 eV on a centre and 1 point on a share nine times in ten, but another choice of orbitals often changes a share by 10 to 60% of itself, and typically moves a centre by 0.1 eV, or by 0.3 for an early metal's d and 0.7 for a metal's p."}, "notes": ["Our DFT code projects the states on free atoms' orbitals, made orthogonal by Löwdin's method, and our own script averages over energy, so counts and shares are approximate.", "A shell's centre is the mean energy of the middle 80% of its filled states, over all its element's atoms, and its marks are the means around their 10% and 90% points. Its count includes its share of the bonds, so a formally empty shell has one too.", "Energies are from the Fermi level, and states are counted down to −12 eV, or −17 for Rb 4p, La 5d, Pa 6d, Te 5s and Te 5p. A shell may have gaps between its marks, so its centre is a mean and needn't be a level. Weight in a distant band can pull a mark far out, and the centre too.", "In reality the 5f states of Pa are much changed by spin–orbit coupling and by correlation, which are left out, so their figures are only a rough guide.", "Densities of states are of both spins, and are converged to about 5%, except beside narrow peaks and in dips. Those at the Fermi level are averaged over about 0.1 eV, so beside a steep edge they take in its tail.", "The empty d shell of Rb isn't projected on, though those of Ca, Sr and Ba are. So the other atoms' figures take in part of that weight, and can read up to about a fifth higher than they would beside one of those three.", "The rest of the states lies in shells that aren't named, such as most elements' outer s, or in no orbital, as between the atoms. Most metals' empty p shells aren't projected on, so their neighbours' counts and shares take in part of that weight.", "The d shells of La and Pa are wide enough to take in part of the neighbours' states, so their weight in the filled states and at the Fermi level can be too high.", "The f shell of La is empty in the free atom, so its count is mixed in from other states, and its weight in the filled states and at the Fermi level depends much on the projection.", "These states are calculated without spin–orbit coupling, which would split Rb 4p and Te 5p.", "The remaining notes are on the crystal's structure and ground state.", "Few compounds of Pa have been made, so a missing competing phase is likelier than usual.", "A partly filled 5f shell has several states in r²SCAN, and a calculation can end in one that is up to 0.1 eV per atom above the lowest, with another gap and another ranking of the magnetic orders. In our tests, r²SCAN's volumes for metals with moments on uranium, plutonium or americium ran from 6% too small to 15% too large.", "The ground state's moments on protactinium are the spins alone, without the orbital moments that spin–orbit coupling brings. The real moments on protactinium, and their order, may be quite different, and in many such metals they vanish.", "DFT can miss strong correlation in the 5f bands of protactinium, so the real states at the Fermi level may be quite different.", "r²SCAN+rVV10 can give a metal moments that are too large, or that the real one lacks, and can choose the wrong order."], "caution": "The crystal's structure or ground state is in some doubt; see the notes after the results.", "values": {"filled_shells": {"Rb 4p": {"electrons_per_atom": 6.0, "centre_eV": -12.65, "lower_mark_eV": -12.8, "upper_mark_eV": -12.2}, "La 5d": {"electrons_per_atom": 1.9, "centre_eV": null, "lower_mark_eV": null, "upper_mark_eV": -1.7}, "La 4f": {"electrons_per_atom": 0.2, "centre_eV": -2.6, "lower_mark_eV": -4.6, "upper_mark_eV": -1.3}, "Pa 6d": {"electrons_per_atom": 2.4, "centre_eV": null, "lower_mark_eV": null, "upper_mark_eV": -1.5}, "Pa 5f": {"electrons_per_atom": 1.9, "centre_eV": -0.66, "lower_mark_eV": -2.9, "upper_mark_eV": -0.1}, "Te 5s": {"electrons_per_atom": 1.7, "centre_eV": -11.5, "lower_mark_eV": -12.2, "upper_mark_eV": -11.2}, "Te 5p": {"electrons_per_atom": 4.7, "centre_eV": -3.17, "lower_mark_eV": -4.1, "upper_mark_eV": -2.4}}, "states_at_the_fermi_level_per_eV_per_atom": null, "mean_states_per_eV_per_atom_in_ranges_from_the_fermi_level": {"−1.5 to 0 eV": 0.17, "−0.3 to 0 eV": 0.67, "0 to 0.3 eV": 0.23, "0 to 1.5 eV": 1.88}, "shares_at_the_fermi_level_percent": {"Pa 5f": 50, "Pa 6d": 21, "La 5d": 14, "Te 5p": 7, "La 4f": 2, "the rest": 7}, "states_at_the_fermi_level_per_eV_per_atom_of_its_element": null}, "structure": {"cell": {"a": 8.056, "b": 4.569, "c": 8.885, "beta": 107.02}, "sites": [["Rb", "1a", 0, 0, 0], ["Rb", "1e", 0.5, 0.5, 0], ["La", "1f", 0, 0.5, 0.5], ["Pa", "1g", 0.5, 0, 0.5], ["Te", "2m", 0.244, 0, 0.7108], ["Te", "2n", 0.2686, 0.5, 0.2909]], "relaxed_in": "r²SCAN+rVV10", "starting_structure": "a calculated one from the Alexandria database"}, "ground_state": {"method": "r²SCAN+rVV10", "program": "our DFT code", "energy_above_hull_meV_per_atom": 21, "magnetic_order": "antiferromagnetic", "kind_of_order_is_decided_in_this_method": false}, "notes_on_the_results": {"notes": ["Part of La 5d lies far down, among the s bands, which pull its lower mark down to −9.5 eV, and can pull its centre too, which comes out at −3.71 eV, so neither is given as a value.", "Part of Pa 6d lies far down, among the s bands, which pull its lower mark down to −10.7 eV, and can pull its centre too, which comes out at −4.06 eV, so neither is given as a value.", "No value is given for the states at the Fermi level, since the states vary too steeply with energy there for an average to describe them.", "Within 1.5 eV of the Fermi level the density of states, per eV and atom and averaged over about 0.1 eV, is highest (6.00) at +1.35 eV. Unaveraged, it is under 0.002, as in a gap or a very light band, from about −1.92 to −0.37 eV.", "The remaining notes are on the crystal's structure and ground state.", "The magnetic order is undecided, since the lowest states are too close to rank with confidence."]}, "run_times": {"this_property": ["Our DFT code, r²SCAN+rVV10 single point with density of states (16 atoms, 120 k-points, 540-point k-mesh for the density of states, spin-polarised): 7.0 min on 16 vCPUs (Intel Xeon)."]}}